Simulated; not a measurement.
{"material": "amorphous SiO₂/largely crystalline HfO₂ with an oxide layer of Tc", "family": "dipole layers between amorphous silica and largely crystalline hafnia", "design": {"dopant": "Tc", "codopant": null, "share": 50}, "added_cations_1e14_per_cm2": {"Tc": 7.26}, "method": "Learned potentials made this structure. NEP89 quenched the two films, and PET-MAD relaxed them, and then, with every mass set to 25 u, melted the middle of the stack at 5000 K, held it at 3200 K for 4.5 ps, cooled it to 1400 K in 9 ps and then to 100 K, and relaxed it. r²SCAN at 500 eV (PAW, Γ point, dipole correction) then relaxed it for up to 12 steps, towards 0.12 eV/Å. Atoms tagged 0 stayed where the potentials put them, and those tagged 2 moved as one body. The undoped stacks' and crystalline oxides' values were calculated beforehand in the DFT code, with the same PAW files. A threshold shift is the vacuum step of a blank, which is the same stack with a layer of HfO₂, less this stack's. In trials with Tc alone, no chain of bonds joined the silica to the hafnia in 8 of 11 cells. The shift of such a cell is that of two separate faces with the oxide between them, and not of a bonded gate stack.", "check_against_measurements": "This method missed its check: for six elements, differences between mean shifts were 0.32 V off, where 0.25 was allowed and predicting no change gives 0.44. That supports a large change's direction, and not its size. The other quantities are unchecked. No measured shift was compared for Tc.", "limits": "There is no silicon channel, gate metal or fixed charge, and the layer was put at the interface by hand. The potentials have no explicit long-range electrostatics. PET-MAD's energies favour large dipoles more than r²SCAN's do, so it probably exaggerates differences between layers. The slab's free faces can set its gap. The melt's height is fixed by an assumed volume for each oxide, which the added thickness mostly repeats.", "note": "This is one small glass. Its step scatters from glass to glass by 0.6 to 1.2 V, depending on the layer, so only the mean of many is a prediction. A state's shares are as the DFT code divides it among the atoms, and another division would give other shares.", "zero_of_the_shifts": "The blank only adds HfO₂ to HfO₂, which should shift nothing, yet its vacuum step lies 0.26 ± 0.05 V from that of the stack with no layer, for an unknown cause. So the zero of these shifts is unsure by about that much, and those from the blank were mostly more negative than the measured ones.", "r2SCAN": {"vacuum_step_hafnia_less_silica_eV": -1.763, "slab_gap_eV": 1.129, "highest_filled_state_shares": {"O": 0.95, "Si": 0.0, "Hf": 0.05, "Tc": 0.0}, "lowest_empty_state_shares": {"O": 0.48, "Si": 0.0, "Hf": 0.03, "Tc": 0.5}, "threshold_shift_V": 0.368, "largest_force_left_eV_per_angstrom": 0.151, "dopants": {"Tc": {"effective_coordination_number": 3.93, "oxygen_bond_angstrom": 1.724, "share_of_its_oxygens_on_Si": 0.0, "share_of_its_oxygens_on_Hf": 0.45}}, "Si_O_Si_bridges": 48, "oxygens_on_one_Si": 0, "O_O_bonds": 0}, "structure_from_the_learned_potentials": {"cell_angstrom": [10.5, 10.5, 33.0], "elements": "O O Si O Si O O O O O Si Si O O O O O O O Si O O Si O O O O O Si O O O O Si O Si O Si O O Si O O O Si O O O Si O Si Si Si Si Si O O O O O O O O O Si Si Si Si O Si O Si O O O Hf O O O O O O O Hf Hf O O O O O Hf Hf O O O O O O Hf Hf O O Hf O Hf O O Hf Hf O Hf Hf O O Hf O Hf O O Hf O O O O O O Hf O Hf O O Hf O O O Hf O Hf Hf O O Hf Hf O Tc O O O O O O O O O Tc O O Tc Tc O Tc O O Tc O O O Tc O O O O O O O O O O O Tc", "tags": "111011001000011111000100110010101011101010011011010000000011000001111111212212121112222111212211112111111221122112221222212122221122111211222112111111111111111111111111111111111111", "positions_angstrom": [[2.135, 3.46, 12.084], [10.218, 4.713, 9.77], [2.04, 0.595, 9.742], [2.556, 7.418, 8.963], [1.316, 2.072, 12.088], [7.748, 1.697, 13.218], [2.048, 0.667, 8.136], [3.734, 3.728, 6.202], [1.582, 9.573, 10.082], [0.396, 8.59, 7.918], [4.088, 7.032, 8.612], [5.14, 9.681, 7.083], [4.251, 5.845, 7.525], [2.337, 0.985, 12.736], [4.131, 9.636, 11.978], [8.481, 4.047, 12.563], [0.137, 7.383, 10.131], [6.403, 1.957, 19.357], [7.866, 5.01, 7.813], [4.957, 4.532, 6.887], [5.914, 10.472, 8.285], [8.292, 10.457, 9.48], [1.022, 4.642, 8.776], [4.654, 8.32, 7.823], [6.618, 1.376, 10.819], [6.261, 8.912, 10.382], [7.579, 8.41, 8.114], [7.849, 2.363, 8.553], [8.954, 2.508, 12.477], [9.134, 9.117, 6.041], [10.464, 2.218, 12.973], [1.551, 3.405, 7.864], [7.264, 4.194, 10.17], [1.189, 8.236, 9.266], [6.598, 9.959, 12.723], [10.148, 6.011, 10.805], [5.387, 7.528, 12.419], [7.139, 3.821, 8.633], [3.482, 5.691, 12.03], [9.204, 5.132, 5.67], [2.161, 4.95, 11.495], [6.347, 9.361, 6.008], [3.873, 10.435, 6.41], [2.231, 4.903, 9.846], [5.615, 9.0, 11.87], [7.524, 7.031, 5.927], [6.11, 5.227, 12.06], [1.045, 1.614, 10.53], [2.306, 0.413, 6.552], [3.495, 0.984, 10.375], [7.704, 5.474, 6.265], [7.001, 9.549, 9.108], [0.225, 5.644, 6.058], [2.143, 3.384, 6.322], [7.676, 8.526, 6.488], [5.615, 3.677, 8.104], [6.231, 4.824, 5.858], [2.024, 1.841, 5.819], [4.859, 6.56, 9.973], [9.05, 2.079, 10.919], [0.423, 7.21, 5.602], [0.58, 5.734, 7.652], [1.295, 9.807, 5.887], [1.266, 4.502, 5.493], [0.193, 8.676, 6.327], [4.931, 6.231, 11.583], [7.604, 4.943, 11.544], [7.972, 1.479, 9.909], [8.607, 6.204, 11.27], [6.495, 1.053, 12.422], [4.957, 1.524, 12.699], [3.741, 0.7, 11.977], [9.176, 6.786, 25.672], [6.778, 7.9, 17.778], [7.426, 9.539, 27.446], [5.679, 8.25, 27.066], [3.928, 0.24, 23.846], [2.181, 4.266, 25.482], [4.008, 5.483, 23.754], [3.93, 1.856, 27.504], [3.032, 5.793, 19.081], [3.79, 8.218, 23.295], [1.472, 8.094, 18.643], [9.183, 3.008, 27.07], [0.428, 0.422, 25.971], [5.684, 4.258, 25.485], [0.432, 1.856, 27.499], [9.085, 2.051, 22.072], [0.617, 0.304, 23.707], [7.305, 10.454, 23.815], [9.177, 8.251, 27.064], [2.212, 9.5, 23.377], [3.924, 9.54, 27.44], [7.428, 7.099, 27.492], [7.35, 2.675, 23.779], [3.898, 2.92, 23.532], [2.241, 0.218, 18.577], [6.099, 7.581, 22.568], [7.428, 5.667, 25.966], [7.304, 1.226, 22.361], [10.384, 0.05, 20.565], [2.25, 5.192, 21.527], [5.59, 9.268, 23.399], [5.568, 0.046, 21.837], [4.458, 6.669, 22.034], [3.925, 7.101, 27.492], [3.928, 4.296, 27.438], [2.231, 4.101, 23.294], [0.523, 1.401, 21.997], [0.424, 9.542, 27.436], [3.927, 5.67, 25.966], [0.379, 10.039, 18.817], [1.01, 7.902, 23.162], [7.432, 1.854, 27.507], [3.929, 0.422, 25.978], [0.43, 4.297, 27.433], [2.104, 3.766, 19.96], [5.682, 9.509, 25.487], [2.179, 6.789, 25.668], [5.683, 3.005, 27.072], [2.181, 1.537, 25.684], [0.656, 5.35, 19.359], [5.678, 6.783, 25.676], [7.584, 8.871, 20.219], [2.176, 9.512, 25.482], [9.181, 4.262, 25.482], [2.181, 3.008, 27.068], [5.681, 1.533, 25.69], [3.966, 1.452, 22.1], [3.756, 9.087, 16.706], [9.179, 1.537, 25.686], [7.43, 0.42, 25.979], [2.197, 2.609, 21.735], [2.878, 7.65, 20.912], [4.183, 3.474, 15.838], [2.177, 8.253, 27.061], [4.759, 9.59, 19.208], [5.752, 4.051, 23.389], [0.427, 5.672, 25.96], [7.433, 4.295, 27.44], [9.172, 9.512, 25.485], [9.049, 3.807, 23.444], [9.356, 4.448, 19.878], [0.429, 7.101, 27.488], [8.943, 2.135, 16.98], [4.061, 2.866, 20.201], [0.707, 8.186, 15.794], [9.496, 8.845, 17.941], [0.375, 5.565, 23.816], [2.391, 0.132, 21.729], [7.453, 5.186, 23.813], [5.296, 4.871, 21.565], [0.252, 2.976, 20.181], [8.246, 6.232, 19.469], [9.64, 7.939, 16.36], [5.8, 2.489, 21.931], [7.51, 3.89, 20.61], [5.855, 3.431, 19.973], [7.012, 7.513, 19.394], [9.566, 5.066, 21.82], [2.602, 3.054, 16.229], [9.383, 6.286, 16.62], [4.69, 1.103, 17.356], [10.249, 6.808, 22.534], [0.773, 5.684, 11.941], [8.757, 3.481, 18.104], [1.563, 4.043, 15.344], [1.823, 6.83, 19.77], [2.294, 1.44, 15.816], [5.481, 7.011, 20.052], [10.18, 1.048, 17.632], [8.839, 7.559, 22.895], [7.511, 1.301, 16.786], [9.407, 2.723, 15.491], [0.22, 7.26, 20.854], [8.562, 8.544, 15.22], [5.665, 4.46, 18.668], [0.475, 3.05, 23.476], [2.26, 3.268, 18.0], [3.876, 10.242, 17.921]]}, "structure_after_r2SCAN": {"cell_angstrom": [10.5, 10.5, 33.0], "elements": "O O Si O Si O O O O O Si Si O O O O O O O Si O O Si O O O O O Si O O O O Si O Si O Si O O Si O O O Si O O O Si O Si Si Si Si Si O O O O O O O O O Si Si Si Si O Si O Si O O O Hf O O O O O O O Hf Hf O O O O O Hf Hf O O O O O O Hf Hf O O Hf O Hf O O Hf Hf O Hf Hf O O Hf O Hf O O Hf O O O O O O Hf O Hf O O Hf O O O Hf O Hf Hf O O Hf Hf O Tc O O O O O O O O O Tc O O Tc Tc O Tc O O Tc O O O Tc O O O O O O O O O O O Tc", "tags": "111011001000011111000100110010101011101010011011010000000011000001111111212212121112222111212211112111111221122112221222212122221122111211222112111111111111111111111111111111111111", "positions_angstrom": [[2.123, 3.461, 12.107], [10.218, 4.705, 9.772], [2.034, 0.596, 9.74], [2.556, 7.418, 8.963], [1.311, 2.066, 12.098], [7.745, 1.696, 13.215], [2.048, 0.667, 8.136], [3.734, 3.728, 6.202], [1.582, 9.575, 10.086], [0.396, 8.59, 7.918], [4.088, 7.032, 8.612], [5.14, 9.681, 7.083], [4.251, 5.845, 7.525], [2.334, 0.976, 12.739], [4.136, 9.642, 11.951], [8.465, 4.046, 12.562], [0.144, 7.376, 10.132], [6.039, 2.3, 19.163], [7.866, 5.01, 7.813], [4.957, 4.532, 6.887], [5.914, 10.472, 8.285], [8.289, 10.456, 9.492], [1.022, 4.642, 8.776], [4.654, 8.32, 7.823], [6.617, 1.387, 10.821], [6.267, 8.901, 10.379], [7.579, 8.41, 8.114], [7.849, 2.363, 8.553], [8.946, 2.51, 12.465], [9.134, 9.117, 6.041], [10.448, 2.209, 12.977], [1.551, 3.405, 7.864], [7.261, 4.2, 10.17], [1.189, 8.236, 9.266], [6.599, 9.957, 12.713], [10.148, 6.008, 10.799], [5.374, 7.532, 12.426], [7.139, 3.821, 8.633], [3.476, 5.689, 12.036], [9.204, 5.132, 5.67], [2.155, 4.944, 11.495], [6.347, 9.361, 6.008], [3.873, 10.435, 6.41], [2.228, 4.896, 9.852], [5.615, 8.997, 11.86], [7.524, 7.031, 5.927], [6.109, 5.237, 12.062], [1.041, 1.615, 10.54], [2.306, 0.413, 6.552], [3.486, 0.999, 10.377], [7.704, 5.474, 6.265], [7.001, 9.549, 9.108], [0.225, 5.644, 6.058], [2.143, 3.384, 6.322], [7.676, 8.526, 6.488], [5.615, 3.677, 8.104], [6.231, 4.824, 5.858], [2.024, 1.841, 5.819], [4.855, 6.565, 9.979], [9.045, 2.09, 10.911], [0.423, 7.21, 5.602], [0.58, 5.734, 7.652], [1.295, 9.807, 5.887], [1.266, 4.502, 5.493], [0.193, 8.676, 6.327], [4.924, 6.234, 11.585], [7.599, 4.952, 11.538], [7.969, 1.48, 9.905], [8.61, 6.204, 11.273], [6.491, 1.051, 12.416], [4.954, 1.516, 12.702], [3.738, 0.701, 11.971], [8.843, 6.946, 25.639], [6.396, 8.245, 17.832], [7.094, 9.698, 27.412], [5.346, 8.41, 27.033], [3.581, 0.428, 23.804], [1.848, 4.426, 25.449], [3.658, 5.657, 23.717], [3.598, 2.016, 27.471], [2.755, 6.478, 18.793], [3.414, 8.397, 23.252], [0.923, 8.508, 18.711], [8.85, 3.167, 27.037], [0.095, 0.582, 25.938], [5.352, 4.418, 25.452], [0.099, 2.016, 27.466], [8.747, 2.217, 22.076], [0.288, 0.506, 23.67], [6.954, 10.623, 23.766], [8.844, 8.41, 27.031], [1.889, 9.72, 23.349], [3.591, 9.7, 27.407], [7.095, 7.258, 27.459], [6.977, 2.84, 23.73], [3.557, 3.097, 23.465], [1.76, 0.621, 18.209], [5.724, 7.743, 22.558], [7.095, 5.827, 25.933], [6.952, 1.402, 22.317], [10.062, 0.4, 20.421], [2.063, 5.422, 21.44], [5.247, 9.44, 23.375], [5.203, 0.228, 21.815], [4.061, 6.867, 22.0], [3.593, 7.26, 27.459], [3.596, 4.455, 27.405], [1.911, 4.299, 23.263], [0.181, 1.604, 21.985], [0.091, 9.701, 27.403], [3.594, 5.829, 25.933], [-0.091, 10.49, 18.62], [0.509, 8.203, 23.3], [7.1, 2.014, 27.474], [3.596, 0.582, 25.945], [0.097, 4.457, 27.4], [1.716, 4.014, 19.962], [5.349, 9.668, 25.454], [1.846, 6.948, 25.635], [5.35, 3.164, 27.039], [1.848, 1.696, 25.651], [0.371, 5.731, 19.379], [5.345, 6.942, 25.642], [7.152, 9.247, 20.261], [1.843, 9.672, 25.449], [8.848, 4.421, 25.449], [1.848, 3.168, 27.035], [5.349, 1.693, 25.658], [3.627, 1.638, 22.039], [3.587, 9.751, 16.445], [8.846, 1.696, 25.653], [7.097, 0.579, 25.946], [1.833, 2.82, 21.679], [2.371, 7.952, 20.946], [3.775, 4.561, 15.81], [1.844, 8.412, 27.028], [4.379, 10.39, 19.002], [5.418, 4.239, 23.341], [0.095, 5.831, 25.927], [7.1, 4.454, 27.407], [8.84, 9.671, 25.452], [8.686, 3.964, 23.415], [8.927, 4.802, 19.885], [0.096, 7.261, 27.455], [8.568, 2.756, 16.797], [3.708, 3.106, 20.138], [0.192, 8.349, 15.694], [9.037, 9.285, 17.772], [0.123, 5.777, 23.759], [2.046, 0.332, 21.688], [7.117, 5.346, 23.768], [4.996, 5.11, 21.523], [-0.158, 3.342, 20.122], [7.764, 6.592, 19.603], [9.15, 8.143, 16.34], [5.457, 2.688, 21.837], [7.213, 4.059, 20.58], [5.48, 3.694, 19.928], [6.56, 7.885, 19.456], [9.198, 5.317, 21.849], [2.211, 4.089, 16.203], [8.959, 6.551, 16.881], [4.091, 1.872, 17.109], [9.893, 7.059, 22.57], [0.767, 5.675, 11.941], [8.393, 4.023, 18.006], [1.148, 5.32, 15.761], [1.494, 7.184, 19.646], [1.79, 2.667, 15.394], [4.975, 7.446, 20.048], [9.623, 1.526, 17.51], [8.423, 7.693, 22.966], [7.086, 2.101, 16.403], [9.254, 3.379, 15.413], [-0.261, 7.535, 20.93], [8.002, 8.507, 15.173], [5.301, 4.862, 18.751], [0.143, 3.27, 23.428], [2.01, 3.825, 18.004], [3.483, 10.903, 17.657]]}, "run_times": ["melt and quench of 2 cells with the learned potential PET-MAD, 64 runs (180 atoms): 2,883 to 8,793 s each on 4 vCPUs (AMD EPYC, Intel Xeon).", "r²SCAN relaxation, 114 runs (180 atoms): 167 to 1,161 s each on 16 vCPUs (AMD EPYC, Intel Xeon).", "HSE06 single point, 4 runs (180 atoms): 916 to 1,909 s each on 16 vCPUs (AMD EPYC, Intel Xeon).", "r²SCAN relaxation (180 atoms): 895 s on 16 vCPUs (AMD EPYC)."]}